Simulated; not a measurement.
{"material": "amorphous Al₀.₅Si₀.₅N₁.₁₇ on 4H-SiC", "family": "amorphous insulators on GaN and silicon carbide", "design": {"channel": "4H-SiC", "host": "Al", "guest": "Si", "share": 0.5, "nitrogen": 1}, "what": "one periodic stack of amorphous Al₀.₅Si₀.₅N₁.₁₇ and 4H-SiC(0001), with two interfaces", "formula": "Al30C120H24N78Si150", "method": "Quenched from the melt with the learned potential PET-MAD, and partly relaxed in r²SCAN with the channel's inner planes held. The barriers use this stack's line-up, HSE06 edges for the channel, and dielectric-dependent PBE0 edges for the vibrating glass. The channel is two mirrored halves, whose backs are capped with hydrogen and face each other across a gap.", "check_against_measurements": {"summary": "Barriers for holes were compared with 18 photoemission values from three groups, mostly of simple oxides on GaN. A change of insulator within one group's values was 0.63 eV off, against 1.03 eV for predicting no change, but among the metal oxides alone it was hardly better than predicting no change. Barriers for electrons failed the same check (1.6 eV off, no better than no change), and oxynitrides, the interface's own dipole and the other properties are unchecked.", "properties": {"barrier for holes": {"bar": "missed, with an error in a change of 0.63 eV, where 0.5 was allowed and predicting no change gives 1.03", "least_change_taken_as_resolved": "0.65 eV"}}, "failed": {"barrier for electrons": "an error in a change of 1.63 eV, against a bar of 0.50 and 1.60 for predicting no change"}}, "known_limit": "Against 12 measured cases on GaN and SiC, ten of this method's conduction edges were within about 0.8 eV, as often high as low. MgO's was about 3 eV too low, and that of an oxide of Al and Ti 1.5 eV too high. So a change in the barrier for electrons between insulators was no better than predicting none.", "caveats": ["By our own rule, a cell is partly crystallised if its cations' strongest Bragg peak is over half a perfect crystal's. Glassy ones have 0.15 to 0.4 of it, and some lie between.", "The hybrid's gaps of these glasses can miss those of real films by about 2 eV either way. Silica's is 9.9 eV against a measured 8.9 (Afanas'ev and Stesmans, 2000), and MgO's barriers on GaN are 2.3 eV for holes and 0.1 for electrons, against a measured 1.2 and 2.8 (Supardan and colleagues, 2019)."], "quench_ps": 13.8, "partly_crystallised": false, "strongest_bragg_peak_of_the_cations": 0.331, "barriers_ev": {"electrons": 1.091, "holes": 0.035}, "r2scan_gap_at_one_k_point_ev": 1.602, "largest_force_left_ev_angstrom": 0.155, "structure_from_learned_potential": {"lattice_angstrom": [[9.228, 5.328, 0.0], [-9.228, 5.328, 0.0], [0.0, 0.0, 44.997]], "sites_fractional": [["Si", 0.9953, 0.5021, 0.6087], ["Si", 0.161, 0.8347, 0.608], ["Si", 0.9943, 0.0034, 0.6086], ["Si", 0.1611, 0.3354, 0.6087], ["Si", 0.3287, 0.6683, 0.6076], ["Si", 0.3311, 0.1699, 0.6091], ["Si", 0.4954, 0.5029, 0.6113], ["Si", 0.6628, 0.8351, 0.6095], ["Si", 0.4953, 0.0038, 0.6078], ["Si", 0.6608, 0.3362, 0.6107], ["Si", 0.8275, 0.6689, 0.6106], ["Si", 0.8315, 0.1708, 0.6087], ["C", 0.1631, 0.6693, 0.5941], ["C", 0.3286, 0.0012, 0.5942], ["C", 0.1633, 0.1688, 0.5955], ["C", 0.3297, 0.5013, 0.5954], ["C", 0.4971, 0.8361, 0.5952], ["C", 0.4963, 0.3371, 0.5954], ["C", 0.6632, 0.669, 0.5957], ["C", 0.8284, 0.0012, 0.5947], ["C", 0.6639, 0.1705, 0.5955], ["C", 0.8283, 0.5024, 0.5963], ["C", 0.9941, 0.835, 0.5956], ["C", 0.9961, 0.3361, 0.5942], ["Si", 0.1662, 0.667, 0.5527], ["Si", 0.3327, 0.0002, 0.5527], ["Si", 0.1663, 0.1672, 0.5532], ["Si", 0.3328, 0.4998, 0.5533], ["Si", 0.4997, 0.8338, 0.553], ["Si", 0.4995, 0.3343, 0.5536], ["Si", 0.6664, 0.6669, 0.5536], ["Si", 0.8324, 0.9998, 0.553], ["Si", 0.6663, 0.1678, 0.5533], ["Si", 0.8319, 0.5003, 0.5537], ["Si", 0.9985, 0.8333, 0.5532], ["Si", 0.9993, 0.3338, 0.5528], ["C", 0.1667, 0.5, 0.5392], ["C", 0.3333, 0.8333, 0.5392], ["C", 0.1667, 1.0, 0.5392], ["C", 0.3333, 0.3333, 0.5392], ["C", 0.5, 0.6667, 0.5392], ["C", 0.5, 0.1667, 0.5392], ["C", 0.6667, 0.5, 0.5392], ["C", 0.8333, 0.8333, 0.5392], ["C", 0.6667, 1.0, 0.5392], ["C", 0.8333, 0.3333, 0.5392], ["C", 0.0, 0.6667, 0.5392], ["C", 0.0, 0.1667, 0.5392], ["Si", 0.1667, 0.5, 0.4971], ["Si", 0.3333, 0.8333, 0.4971], ["Si", 0.1667, 1.0, 0.4971], ["Si", 0.3333, 0.3333, 0.4971], ["Si", 0.5, 0.6667, 0.4971], ["Si", 0.5, 0.1667, 0.4971], ["Si", 0.6667, 0.5, 0.4971], ["Si", 0.8333, 0.8333, 0.4971], ["Si", 0.6667, 1.0, 0.4971], ["Si", 0.8333, 0.3333, 0.4971], ["Si", 0.0, 0.6667, 0.4971], ["Si", 0.0, 0.1667, 0.4971], ["C", 0.1667, 0.6667, 0.4831], ["C", 0.3333, 0.0, 0.4831], ["C", 0.1667, 0.1667, 0.4831], ["C", 0.3333, 0.5, 0.4831], ["C", 0.5, 0.8333, 0.4831], ["C", 0.5, 0.3333, 0.4831], ["C", 0.6667, 0.6667, 0.4831], ["C", 0.8333, 0.0, 0.4831], ["C", 0.6667, 0.1667, 0.4831], ["C", 0.8333, 0.5, 0.4831], ["C", 0.0, 0.8333, 0.4831], ["C", 0.0, 0.3333, 0.4831], ["Si", 0.1667, 0.6667, 0.4411], ["Si", 0.3333, 0.0, 0.4411], ["Si", 0.1667, 0.1667, 0.4411], ["Si", 0.3333, 0.5, 0.4411], ["Si", 0.5, 0.8333, 0.4411], ["Si", 0.5, 0.3333, 0.4411], ["Si", 0.6667, 0.6667, 0.4411], ["Si", 0.8333, 0.0, 0.4411], ["Si", 0.6667, 0.1667, 0.4411], ["Si", 0.8333, 0.5, 0.4411], ["Si", 0.0, 0.8333, 0.4411], ["Si", 0.0, 0.3333, 0.4411], ["C", 1.0, 0.5, 0.4273], ["C", 0.1667, 0.8333, 0.4273], ["C", 0.0, 0.0, 0.4273], ["C", 0.1667, 0.3333, 0.4273], ["C", 0.3333, 0.6667, 0.4273], ["C", 0.3333, 0.1667, 0.4273], ["C", 0.5, 0.5, 0.4273], ["C", 0.6667, 0.8333, 0.4273], ["C", 0.5, 1.0, 0.4273], ["C", 0.6667, 0.3333, 0.4273], ["C", 0.8333, 0.6667, 0.4273], ["C", 0.8333, 0.1667, 0.4273], ["Si", 1.0, 0.5, 0.3852], ["Si", 0.1667, 0.8333, 0.3852], ["Si", 0.0, 0.0, 0.3852], ["Si", 0.1667, 0.3333, 0.3852], ["Si", 0.3333, 0.6667, 0.3852], ["Si", 0.3333, 0.1667, 0.3852], ["Si", 0.5, 0.5, 0.3852], ["Si", 0.6667, 0.8333, 0.3852], ["Si", 0.5, 1.0, 0.3852], ["Si", 0.6667, 0.3333, 0.3852], ["Si", 0.8333, 0.6667, 0.3852], ["Si", 0.8333, 0.1667, 0.3852], ["C", 0.1667, 0.6667, 0.3712], ["C", 0.3333, 0.0, 0.3712], ["C", 0.1667, 0.1667, 0.3712], ["C", 0.3333, 0.5, 0.3712], ["C", 0.5, 0.8333, 0.3712], ["C", 0.5, 0.3333, 0.3712], ["C", 0.6667, 0.6667, 0.3712], ["C", 0.8333, 0.0, 0.3712], ["C", 0.6667, 0.1667, 0.3712], ["C", 0.8333, 0.5, 0.3712], ["C", 0.0, 0.8333, 0.3712], ["C", 0.0, 0.3333, 0.3712], ["H", 0.1667, 0.6667, 0.3474], ["H", 0.3333, 0.0, 0.3474], ["H", 0.1667, 0.1667, 0.3474], ["H", 0.3333, 0.5, 0.3474], ["H", 0.5, 0.8333, 0.3474], ["H", 0.5, 0.3333, 0.3474], ["H", 0.6667, 0.6667, 0.3474], ["H", 0.8333, 0.0, 0.3474], ["H", 0.6667, 0.1667, 0.3474], ["H", 0.8333, 0.5, 0.3474], ["H", 0.0, 0.8333, 0.3474], ["H", 0.0, 0.3333, 0.3474], ["Si", 0.0086, 0.5018, 0.0001], ["Si", 0.1748, 0.8362, 0.0014], ["Si", 0.0078, 0.0052, 0.0003], ["Si", 0.1766, 0.3411, 0.9992], ["Si", 0.3434, 0.6711, 0.999], ["Si", 0.3376, 0.171, 0.999], ["Si", 0.509, 0.5085, 0.0007], ["Si", 0.6782, 0.8413, 0.0007], ["Si", 0.5071, 0.0015, 0.0002], ["Si", 0.669, 0.3331, 0.9965], ["Si", 0.8426, 0.6737, 0.0014], ["Si", 0.8454, 0.1734, 0.9982], ["C", 0.1748, 0.6688, 0.0135], ["C", 0.3403, 0.0042, 0.0144], ["C", 0.1727, 0.173, 0.0135], ["C", 0.3405, 0.5049, 0.0141], ["C", 0.5079, 0.8351, 0.0138], ["C", 0.5055, 0.3377, 0.0128], ["C", 0.6761, 0.6733, 0.0147], ["C", 0.841, 0.0067, 0.0141], ["C", 0.6746, 0.1698, 0.0123], ["C", 0.8394, 0.5023, 0.0128], ["C", 0.0089, 0.8381, 0.0147], ["C", 0.0076, 0.337, 0.0137], ["Si", 0.1681, 0.6667, 0.056], ["Si", 0.3345, 0.0011, 0.056], ["Si", 0.1679, 0.1681, 0.0557], ["Si", 0.3342, 0.5007, 0.056], ["Si", 0.5012, 0.8333, 0.056], ["Si", 0.501, 0.3337, 0.0553], ["Si", 0.6681, 0.6678, 0.0564], ["Si", 0.8343, 0.0015, 0.056], ["Si", 0.6683, 0.1677, 0.0551], ["Si", 0.8339, 0.4997, 0.0554], ["Si", 0.0016, 0.8343, 0.0564], ["Si", 0.0008, 0.3336, 0.0558], ["C", 0.1667, 0.5, 0.0698], ["C", 0.3333, 0.8333, 0.0698], ["C", 0.1667, 1.0, 0.0698], ["C", 0.3333, 0.3333, 0.0698], ["C", 0.5, 0.6667, 0.0698], ["C", 0.5, 0.1667, 0.0698], ["C", 0.6667, 0.5, 0.0698], ["C", 0.8333, 0.8333, 0.0698], ["C", 0.6667, 1.0, 0.0698], ["C", 0.8333, 0.3333, 0.0698], ["C", 0.0, 0.6667, 0.0698], ["C", 0.0, 0.1667, 0.0698], ["Si", 0.1667, 0.5, 0.1119], ["Si", 0.3333, 0.8333, 0.1119], ["Si", 0.1667, 1.0, 0.1119], ["Si", 0.3333, 0.3333, 0.1119], ["Si", 0.5, 0.6667, 0.1119], ["Si", 0.5, 0.1667, 0.1119], ["Si", 0.6667, 0.5, 0.1119], ["Si", 0.8333, 0.8333, 0.1119], ["Si", 0.6667, 1.0, 0.1119], ["Si", 0.8333, 0.3333, 0.1119], ["Si", 0.0, 0.6667, 0.1119], ["Si", 0.0, 0.1667, 0.1119], ["C", 0.1667, 0.6667, 0.1259], ["C", 0.3333, 0.0, 0.1259], ["C", 0.1667, 0.1667, 0.1259], ["C", 0.3333, 0.5, 0.1259], ["C", 0.5, 0.8333, 0.1259], ["C", 0.5, 0.3333, 0.1259], ["C", 0.6667, 0.6667, 0.1259], ["C", 0.8333, 0.0, 0.1259], ["C", 0.6667, 0.1667, 0.1259], ["C", 0.8333, 0.5, 0.1259], ["C", 0.0, 0.8333, 0.1259], ["C", 0.0, 0.3333, 0.1259], ["Si", 0.1667, 0.6667, 0.1679], ["Si", 0.3333, 0.0, 0.1679], ["Si", 0.1667, 0.1667, 0.1679], ["Si", 0.3333, 0.5, 0.1679], ["Si", 0.5, 0.8333, 0.1679], ["Si", 0.5, 0.3333, 0.1679], ["Si", 0.6667, 0.6667, 0.1679], ["Si", 0.8333, 0.0, 0.1679], ["Si", 0.6667, 0.1667, 0.1679], ["Si", 0.8333, 0.5, 0.1679], ["Si", 0.0, 0.8333, 0.1679], ["Si", 0.0, 0.3333, 0.1679], ["C", 1.0, 0.5, 0.1817], ["C", 0.1667, 0.8333, 0.1817], ["C", 0.0, 0.0, 0.1817], ["C", 0.1667, 0.3333, 0.1817], ["C", 0.3333, 0.6667, 0.1817], ["C", 0.3333, 0.1667, 0.1817], ["C", 0.5, 0.5, 0.1817], ["C", 0.6667, 0.8333, 0.1817], ["C", 0.5, 1.0, 0.1817], ["C", 0.6667, 0.3333, 0.1817], ["C", 0.8333, 0.6667, 0.1817], ["C", 0.8333, 0.1667, 0.1817], ["Si", 1.0, 0.5, 0.2238], ["Si", 0.1667, 0.8333, 0.2238], ["Si", 0.0, 0.0, 0.2238], ["Si", 0.1667, 0.3333, 0.2238], ["Si", 0.3333, 0.6667, 0.2238], ["Si", 0.3333, 0.1667, 0.2238], ["Si", 0.5, 0.5, 0.2238], ["Si", 0.6667, 0.8333, 0.2238], ["Si", 0.5, 1.0, 0.2238], ["Si", 0.6667, 0.3333, 0.2238], ["Si", 0.8333, 0.6667, 0.2238], ["Si", 0.8333, 0.1667, 0.2238], ["C", 0.1667, 0.6667, 0.2378], ["C", 0.3333, 0.0, 0.2378], ["C", 0.1667, 0.1667, 0.2378], ["C", 0.3333, 0.5, 0.2378], ["C", 0.5, 0.8333, 0.2378], ["C", 0.5, 0.3333, 0.2378], ["C", 0.6667, 0.6667, 0.2378], ["C", 0.8333, 0.0, 0.2378], ["C", 0.6667, 0.1667, 0.2378], ["C", 0.8333, 0.5, 0.2378], ["C", 0.0, 0.8333, 0.2378], ["C", 0.0, 0.3333, 0.2378], ["H", 0.1667, 0.6667, 0.2616], ["H", 0.3333, 0.0, 0.2616], ["H", 0.1667, 0.1667, 0.2616], ["H", 0.3333, 0.5, 0.2616], ["H", 0.5, 0.8333, 0.2616], ["H", 0.5, 0.3333, 0.2616], ["H", 0.6667, 0.6667, 0.2616], ["H", 0.8333, 0.0, 0.2616], ["H", 0.6667, 0.1667, 0.2616], ["H", 0.8333, 0.5, 0.2616], ["H", 0.0, 0.8333, 0.2616], ["H", 0.0, 0.3333, 0.2616], ["N", 0.6476, 0.5052, 0.7087], ["Si", 0.0786, 0.5046, 0.8804], ["N", 0.0657, 0.0229, 0.8551], ["Si", 0.2993, 0.6664, 0.7148], ["Si", 0.1065, 0.9821, 0.7768], ["Si", 0.8672, 0.0146, 0.946], ["N", 0.7638, 0.5953, 0.8177], ["N", 0.348, 0.6721, 0.9577], ["Al", 0.2053, 0.3421, 0.8891], ["N", 0.7107, 0.2576, 0.7912], ["N", 0.4756, 0.2585, 0.7583], ["Si", 0.0264, 0.343, 0.944], ["N", 0.4319, 0.0623, 0.8012], ["N", 0.1621, 0.6742, 0.9026], ["Si", 0.9872, 0.0086, 0.7138], ["Al", 0.6251, 0.8848, 0.7313], ["Si", 0.2815, 0.4873, 0.8315], ["Si", 0.1091, 0.1581, 0.8294], ["N", 0.0027, 0.6697, 0.7074], ["N", 0.4671, 0.5916, 0.8219], ["N", 0.3309, 0.1447, 0.9619], ["N", 0.609, 0.5107, 0.8654], ["N", 0.1562, 0.8351, 0.6473], ["N", 0.8133, 0.8593, 0.7078], ["Si", 0.1346, 0.8047, 0.8825], ["Al", 0.9268, 0.8416, 0.8398], ["N", 0.4928, 0.3418, 0.9148], ["Si", 0.1536, 0.4996, 0.6592], ["N", 0.6469, 0.0252, 0.7016], ["Al", 0.849, 0.5127, 0.9488], ["Si", 0.6821, 0.6783, 0.948], ["Al", 0.3209, 0.8364, 0.6607], ["N", 0.8243, 0.4032, 0.7314], ["N", 0.5157, 0.5456, 0.9632], ["Si", 0.7765, 0.0042, 0.8325], ["N", 0.9955, 0.991, 0.9628], ["N", 0.9889, 0.8494, 0.8003], ["Si", 0.3357, 0.1864, 0.9228], ["N", 0.3397, 0.7898, 0.797], ["N", 0.12, 0.9736, 0.7011], ["N", 0.4914, 0.9669, 0.7496], ["N", 0.8315, 0.6616, 0.7547], ["N", 0.6095, 0.7429, 0.7599], ["N", 0.3668, 0.5059, 0.9078], ["N", 0.1663, 0.5222, 0.6956], ["N", 0.4895, 0.3563, 0.8087], ["N", 0.9948, 0.0134, 0.6483], ["N", 0.0524, 0.8717, 0.9063], ["N", 0.8742, 0.9944, 0.9086], ["Al", 0.8065, 0.8172, 0.7498], ["Al", 0.4915, 0.0239, 0.8929], ["N", 0.6923, 0.851, 0.96], ["Si", 0.8253, 0.569, 0.7245], ["Al", 0.489, 0.6683, 0.6654], ["N", 0.504, 0.5206, 0.649], ["N", 0.1903, 0.3721, 0.9606], ["Al", 0.9941, 0.6643, 0.6644], ["N", 0.4686, 0.6901, 0.7072], ["Si", 0.5258, 0.5031, 0.8981], ["Al", 0.8195, 0.8365, 0.667], ["Si", 0.354, 0.9297, 0.7745], ["N", 0.836, 0.1608, 0.6467], ["N", 0.3529, 0.035, 0.9149], ["Al", 0.5126, 0.5771, 0.7351], ["Si", 0.0488, 0.0234, 0.893], ["Al", 0.8761, 0.3843, 0.7737], ["Al", 0.1763, 0.6702, 0.9439], ["N", 0.2376, 0.5698, 0.8595], ["Si", 0.9916, 0.1761, 0.6614], ["N", 0.3405, 0.8879, 0.8647], ["N", 0.6849, 0.3456, 0.9595], ["Al", 0.5176, 0.7486, 0.7969], ["Al", 0.9511, 0.1342, 0.7729], ["Si", 0.5817, 0.5183, 0.8286], ["Al", 0.5784, 0.3153, 0.7248], ["N", 0.842, 0.6812, 0.962], ["N", 0.6501, 0.1975, 0.9011], ["Al", 0.8368, 0.1698, 0.7213], ["N", 0.493, 0.0086, 0.6475], ["N", 0.0094, 0.3239, 0.754], ["Si", 0.366, 0.3053, 0.7785], ["Al", 0.6467, 0.4976, 0.6659], ["N", 0.2143, 0.3188, 0.8475], ["Al", 0.1629, 0.0088, 0.662], ["N", 0.3326, 0.1544, 0.6471], ["N", 0.7632, 0.8551, 0.8526], ["N", 0.6391, 0.3306, 0.6491], ["N", 0.4879, 0.9794, 0.9626], ["N", 0.1986, 0.907, 0.7562], ["Si", 0.1504, 0.8498, 0.719], ["Al", 0.5239, 0.8484, 0.9431], ["Si", 0.8872, 0.6705, 0.7899], ["N", 0.6573, 0.8382, 0.6493], ["Si", 0.486, 0.0127, 0.7137], ["N", 0.0156, 0.4993, 0.9599], ["Si", 0.3462, 0.9979, 0.951], ["N", 0.5419, 0.8654, 0.9015], ["Al", 0.1691, 0.6303, 0.7902], ["N", 0.9371, 0.1099, 0.8132], ["N", 0.9805, 0.1566, 0.699], ["N", 0.7728, 0.0541, 0.754], ["N", 0.8839, 0.1785, 0.9592], ["N", 0.9741, 0.5676, 0.7941], ["N", 0.187, 0.1799, 0.9077], ["Si", 0.5458, 0.2442, 0.7927], ["Al", 0.0298, 0.4921, 0.7236], ["Si", 0.726, 0.9297, 0.8839], ["N", 0.1966, 0.1581, 0.7927], ["N", 0.8052, 0.4885, 0.9104], ["N", 0.3217, 0.665, 0.6472], ["N", 0.3108, 0.8424, 0.7032], ["N", 0.9291, 0.4233, 0.8585], ["N", 0.9909, 0.9999, 0.7521], ["Al", 0.0198, 0.8495, 0.9461], ["N", 0.2047, 0.6046, 0.7481], ["Al", 0.9003, 0.5438, 0.8353], ["N", 0.7495, 0.0794, 0.8634], ["Si", 0.3538, 0.5125, 0.9458], ["Si", 0.1964, 0.4419, 0.7635], ["Al", 0.8126, 0.2573, 0.8793], ["Si", 0.4906, 0.1742, 0.6614], ["Al", 0.4297, 0.928, 0.8275], ["N", 0.1867, 0.4727, 0.7998], ["Si", 0.6485, 0.3308, 0.9206], ["N", 0.1391, 0.3365, 0.6472], ["Al", 0.355, 0.7298, 0.8824], ["Al", 0.6457, 0.0673, 0.7802], ["N", 0.8276, 0.6707, 0.651], ["N", 0.3441, 0.4239, 0.7546], ["N", 0.6159, 0.9399, 0.8118], ["N", 0.0435, 0.3621, 0.9057], ["Al", 0.7944, 0.6202, 0.8863], ["N", 0.1783, 0.8336, 0.9617], ["N", 0.9766, 0.7118, 0.8596], ["N", 0.0118, 0.5173, 0.6465], ["N", 0.4876, 0.1609, 0.6992], ["Al", 0.6668, 0.014, 0.6619], ["N", 0.6748, 0.6643, 0.9114]]}, "structure_after_r2scan": {"lattice_angstrom": [[9.228, 5.328, 0.0], [-9.228, 5.328, 0.0], [0.0, 0.0, 44.997]], "sites_fractional": [["Si", 0.9935, 0.498, 0.6086], ["Si", 0.1594, 0.8309, 0.6081], ["Si", 0.9927, 0.9993, 0.6085], ["Si", 0.1585, 0.3304, 0.6088], ["Si", 0.3266, 0.6636, 0.6077], ["Si", 0.3294, 0.1658, 0.6093], ["Si", 0.4937, 0.4988, 0.6114], ["Si", 0.6607, 0.8308, 0.6096], ["Si", 0.4936, 0.9997, 0.6078], ["Si", 0.6585, 0.3314, 0.6106], ["Si", 0.8255, 0.6641, 0.6105], ["Si", 0.8293, 0.1666, 0.609], ["C", 0.1617, 0.6657, 0.5942], ["C", 0.3273, 0.9979, 0.5943], ["C", 0.1619, 0.1651, 0.5955], ["C", 0.3277, 0.4971, 0.5956], ["C", 0.495, 0.8319, 0.5954], ["C", 0.4946, 0.3334, 0.5954], ["C", 0.6614, 0.6652, 0.5957], ["C", 0.8268, 0.9976, 0.5947], ["C", 0.662, 0.1664, 0.5956], ["C", 0.8264, 0.4983, 0.5962], ["C", 0.9927, 0.8312, 0.5956], ["C", 0.9942, 0.3322, 0.5942], ["Si", 0.1661, 0.6667, 0.5527], ["Si", 0.3324, 0.9996, 0.5528], ["Si", 0.1662, 0.1667, 0.5532], ["Si", 0.3325, 0.4991, 0.5533], ["Si", 0.4994, 0.8331, 0.553], ["Si", 0.4991, 0.3337, 0.5536], ["Si", 0.6662, 0.6664, 0.5536], ["Si", 0.8321, 0.9991, 0.553], ["Si", 0.6661, 0.1672, 0.5533], ["Si", 0.8316, 0.4995, 0.5536], ["Si", 0.9983, 0.8327, 0.5532], ["Si", 0.9988, 0.3332, 0.5529], ["C", 0.1667, 0.5, 0.5392], ["C", 0.3333, 0.8333, 0.5392], ["C", 0.1667, 1.0, 0.5392], ["C", 0.3333, 0.3333, 0.5392], ["C", 0.5, 0.6667, 0.5392], ["C", 0.5, 0.1667, 0.5392], ["C", 0.6667, 0.5, 0.5392], ["C", 0.8333, 0.8333, 0.5392], ["C", 0.6667, 1.0, 0.5392], ["C", 0.8333, 0.3333, 0.5392], ["C", 0.0, 0.6667, 0.5392], ["C", 0.0, 0.1667, 0.5392], ["Si", 0.1667, 0.5, 0.4971], ["Si", 0.3333, 0.8333, 0.4971], ["Si", 0.1667, 1.0, 0.4971], ["Si", 0.3333, 0.3333, 0.4971], ["Si", 0.5, 0.6667, 0.4971], ["Si", 0.5, 0.1667, 0.4971], ["Si", 0.6667, 0.5, 0.4971], ["Si", 0.8333, 0.8333, 0.4971], ["Si", 0.6667, 1.0, 0.4971], ["Si", 0.8333, 0.3333, 0.4971], ["Si", 0.0, 0.6667, 0.4971], ["Si", 0.0, 0.1667, 0.4971], ["C", 0.1667, 0.6667, 0.4831], ["C", 0.3333, 0.0, 0.4831], ["C", 0.1667, 0.1667, 0.4831], ["C", 0.3333, 0.5, 0.4831], ["C", 0.5, 0.8333, 0.4831], ["C", 0.5, 0.3333, 0.4831], ["C", 0.6667, 0.6667, 0.4831], ["C", 0.8333, 0.0, 0.4831], ["C", 0.6667, 0.1667, 0.4831], ["C", 0.8333, 0.5, 0.4831], ["C", 0.0, 0.8333, 0.4831], ["C", 0.0, 0.3333, 0.4831], ["Si", 0.1667, 0.6667, 0.4411], ["Si", 0.3333, 0.0, 0.4411], ["Si", 0.1667, 0.1667, 0.4411], ["Si", 0.3333, 0.5, 0.4411], ["Si", 0.5, 0.8333, 0.4411], ["Si", 0.5, 0.3333, 0.4411], ["Si", 0.6667, 0.6667, 0.4411], ["Si", 0.8333, 0.0, 0.4411], ["Si", 0.6667, 0.1667, 0.4411], ["Si", 0.8333, 0.5, 0.4411], ["Si", 0.0, 0.8333, 0.4411], ["Si", 0.0, 0.3333, 0.4411], ["C", 1.0, 0.5, 0.4273], ["C", 0.1667, 0.8333, 0.4273], ["C", 0.0, 0.0, 0.4273], ["C", 0.1667, 0.3333, 0.4273], ["C", 0.3333, 0.6667, 0.4273], ["C", 0.3333, 0.1667, 0.4273], ["C", 0.5, 0.5, 0.4273], ["C", 0.6667, 0.8333, 0.4273], ["C", 0.5, 1.0, 0.4273], ["C", 0.6667, 0.3333, 0.4273], ["C", 0.8333, 0.6667, 0.4273], ["C", 0.8333, 0.1667, 0.4273], ["Si", 1.0, 0.5, 0.3852], ["Si", 0.1667, 0.8333, 0.3852], ["Si", 0.0, 0.0, 0.3852], ["Si", 0.1667, 0.3333, 0.3852], ["Si", 0.3333, 0.6667, 0.3852], ["Si", 0.3333, 0.1667, 0.3852], ["Si", 0.5, 0.5, 0.3852], ["Si", 0.6667, 0.8333, 0.3852], ["Si", 0.5, 1.0, 0.3852], ["Si", 0.6667, 0.3333, 0.3852], ["Si", 0.8333, 0.6667, 0.3852], ["Si", 0.8333, 0.1667, 0.3852], ["C", 0.1667, 0.6667, 0.3712], ["C", 0.3333, 0.0, 0.3712], ["C", 0.1667, 0.1667, 0.3712], ["C", 0.3333, 0.5, 0.3712], ["C", 0.5, 0.8333, 0.3712], ["C", 0.5, 0.3333, 0.3712], ["C", 0.6667, 0.6667, 0.3712], ["C", 0.8333, 0.0, 0.3712], ["C", 0.6667, 0.1667, 0.3712], ["C", 0.8333, 0.5, 0.3712], ["C", 0.0, 0.8333, 0.3712], ["C", 0.0, 0.3333, 0.3712], ["H", 0.1667, 0.6667, 0.3474], ["H", 0.3333, 0.0, 0.3474], ["H", 0.1667, 0.1667, 0.3474], ["H", 0.3333, 0.5, 0.3474], ["H", 0.5, 0.8333, 0.3474], ["H", 0.5, 0.3333, 0.3474], ["H", 0.6667, 0.6667, 0.3474], ["H", 0.8333, 0.0, 0.3474], ["H", 0.6667, 0.1667, 0.3474], ["H", 0.8333, 0.5, 0.3474], ["H", 0.0, 0.8333, 0.3474], ["H", 0.0, 0.3333, 0.3474], ["Si", 0.0061, 0.498, 0.0002], ["Si", 0.1724, 0.8326, 0.0014], ["Si", 0.0058, 0.0016, 0.0004], ["Si", 0.1744, 0.3377, 0.9994], ["Si", 0.3412, 0.6675, 0.9992], ["Si", 0.3354, 0.1666, 0.9991], ["Si", 0.5064, 0.5046, 0.0009], ["Si", 0.676, 0.8379, 0.0008], ["Si", 0.5047, 0.998, 0.0002], ["Si", 0.6672, 0.3297, 0.9968], ["Si", 0.8399, 0.6697, 0.0016], ["Si", 0.8431, 0.1696, 0.9984], ["C", 0.1729, 0.6656, 0.0135], ["C", 0.3381, 0.0006, 0.0145], ["C", 0.171, 0.1698, 0.0135], ["C", 0.3385, 0.5021, 0.0144], ["C", 0.506, 0.832, 0.0139], ["C", 0.5034, 0.3343, 0.0128], ["C", 0.674, 0.6702, 0.0147], ["C", 0.839, 0.0033, 0.0143], ["C", 0.6724, 0.1664, 0.0125], ["C", 0.8377, 0.4993, 0.013], ["C", 0.0069, 0.8349, 0.0147], ["C", 0.0055, 0.3341, 0.0139], ["Si", 0.1679, 0.6662, 0.0559], ["Si", 0.3342, 0.0005, 0.056], ["Si", 0.1675, 0.1676, 0.0556], ["Si", 0.3338, 0.5002, 0.056], ["Si", 0.501, 0.8327, 0.0559], ["Si", 0.5005, 0.3331, 0.0552], ["Si", 0.6679, 0.6674, 0.0564], ["Si", 0.8339, 0.001, 0.056], ["Si", 0.6679, 0.1669, 0.055], ["Si", 0.8337, 0.4993, 0.0554], ["Si", 0.0014, 0.8338, 0.0563], ["Si", 0.0005, 0.333, 0.0558], ["C", 0.1667, 0.5, 0.0698], ["C", 0.3333, 0.8333, 0.0698], ["C", 0.1667, 1.0, 0.0698], ["C", 0.3333, 0.3333, 0.0698], ["C", 0.5, 0.6667, 0.0698], ["C", 0.5, 0.1667, 0.0698], ["C", 0.6667, 0.5, 0.0698], ["C", 0.8333, 0.8333, 0.0698], ["C", 0.6667, 1.0, 0.0698], ["C", 0.8333, 0.3333, 0.0698], ["C", 0.0, 0.6667, 0.0698], ["C", 0.0, 0.1667, 0.0698], ["Si", 0.1667, 0.5, 0.1119], ["Si", 0.3333, 0.8333, 0.1119], ["Si", 0.1667, 1.0, 0.1119], ["Si", 0.3333, 0.3333, 0.1119], ["Si", 0.5, 0.6667, 0.1119], ["Si", 0.5, 0.1667, 0.1119], ["Si", 0.6667, 0.5, 0.1119], ["Si", 0.8333, 0.8333, 0.1119], ["Si", 0.6667, 1.0, 0.1119], ["Si", 0.8333, 0.3333, 0.1119], ["Si", 0.0, 0.6667, 0.1119], ["Si", 0.0, 0.1667, 0.1119], ["C", 0.1667, 0.6667, 0.1259], ["C", 0.3333, 0.0, 0.1259], ["C", 0.1667, 0.1667, 0.1259], ["C", 0.3333, 0.5, 0.1259], ["C", 0.5, 0.8333, 0.1259], ["C", 0.5, 0.3333, 0.1259], ["C", 0.6667, 0.6667, 0.1259], ["C", 0.8333, 0.0, 0.1259], ["C", 0.6667, 0.1667, 0.1259], ["C", 0.8333, 0.5, 0.1259], ["C", 0.0, 0.8333, 0.1259], ["C", 0.0, 0.3333, 0.1259], ["Si", 0.1667, 0.6667, 0.1679], ["Si", 0.3333, 0.0, 0.1679], ["Si", 0.1667, 0.1667, 0.1679], ["Si", 0.3333, 0.5, 0.1679], ["Si", 0.5, 0.8333, 0.1679], ["Si", 0.5, 0.3333, 0.1679], ["Si", 0.6667, 0.6667, 0.1679], ["Si", 0.8333, 0.0, 0.1679], ["Si", 0.6667, 0.1667, 0.1679], ["Si", 0.8333, 0.5, 0.1679], ["Si", 0.0, 0.8333, 0.1679], ["Si", 0.0, 0.3333, 0.1679], ["C", 1.0, 0.5, 0.1817], ["C", 0.1667, 0.8333, 0.1817], ["C", 0.0, 0.0, 0.1817], ["C", 0.1667, 0.3333, 0.1817], ["C", 0.3333, 0.6667, 0.1817], ["C", 0.3333, 0.1667, 0.1817], ["C", 0.5, 0.5, 0.1817], ["C", 0.6667, 0.8333, 0.1817], ["C", 0.5, 1.0, 0.1817], ["C", 0.6667, 0.3333, 0.1817], ["C", 0.8333, 0.6667, 0.1817], ["C", 0.8333, 0.1667, 0.1817], ["Si", 1.0, 0.5, 0.2238], ["Si", 0.1667, 0.8333, 0.2238], ["Si", 0.0, 0.0, 0.2238], ["Si", 0.1667, 0.3333, 0.2238], ["Si", 0.3333, 0.6667, 0.2238], ["Si", 0.3333, 0.1667, 0.2238], ["Si", 0.5, 0.5, 0.2238], ["Si", 0.6667, 0.8333, 0.2238], ["Si", 0.5, 1.0, 0.2238], ["Si", 0.6667, 0.3333, 0.2238], ["Si", 0.8333, 0.6667, 0.2238], ["Si", 0.8333, 0.1667, 0.2238], ["C", 0.1667, 0.6667, 0.2378], ["C", 0.3333, 0.0, 0.2378], ["C", 0.1667, 0.1667, 0.2378], ["C", 0.3333, 0.5, 0.2378], ["C", 0.5, 0.8333, 0.2378], ["C", 0.5, 0.3333, 0.2378], ["C", 0.6667, 0.6667, 0.2378], ["C", 0.8333, 0.0, 0.2378], ["C", 0.6667, 0.1667, 0.2378], ["C", 0.8333, 0.5, 0.2378], ["C", 0.0, 0.8333, 0.2378], ["C", 0.0, 0.3333, 0.2378], ["H", 0.1667, 0.6667, 0.2616], ["H", 0.3333, 0.0, 0.2616], ["H", 0.1667, 0.1667, 0.2616], ["H", 0.3333, 0.5, 0.2616], ["H", 0.5, 0.8333, 0.2616], ["H", 0.5, 0.3333, 0.2616], ["H", 0.6667, 0.6667, 0.2616], ["H", 0.8333, 0.0, 0.2616], ["H", 0.6667, 0.1667, 0.2616], ["H", 0.8333, 0.5, 0.2616], ["H", 0.0, 0.8333, 0.2616], ["H", 0.0, 0.3333, 0.2616], ["N", 0.6439, 0.4945, 0.7088], ["Si", 0.073, 0.4943, 0.8804], ["N", 0.0646, 0.0137, 0.8555], ["Si", 0.2902, 0.6535, 0.7151], ["Si", 0.0975, 0.9685, 0.7772], ["Si", 0.8646, 0.0091, 0.946], ["N", 0.754, 0.5746, 0.8172], ["N", 0.3445, 0.6663, 0.9579], ["Al", 0.2007, 0.3326, 0.8891], ["N", 0.7039, 0.2454, 0.792], ["N", 0.4714, 0.2465, 0.7585], ["Si", 0.0231, 0.3371, 0.9442], ["N", 0.4284, 0.0485, 0.8011], ["N", 0.1563, 0.6641, 0.9027], ["Si", 0.9817, 0.9965, 0.714], ["Al", 0.6099, 0.8722, 0.7332], ["Si", 0.2758, 0.4758, 0.8317], ["Si", 0.1045, 0.1474, 0.8296], ["N", 0.9973, 0.6601, 0.7074], ["N", 0.4609, 0.5788, 0.8221], ["N", 0.326, 0.1358, 0.962], ["N", 0.6022, 0.4994, 0.8658], ["N", 0.1535, 0.8294, 0.6475], ["N", 0.8113, 0.8454, 0.7073], ["Si", 0.1293, 0.7948, 0.8825], ["Al", 0.9244, 0.8339, 0.8404], ["N", 0.4895, 0.3337, 0.9157], ["Si", 0.1486, 0.4912, 0.6595], ["N", 0.6386, 0.0103, 0.7021], ["Al", 0.8453, 0.5064, 0.9487], ["Si", 0.6789, 0.6727, 0.948], ["Al", 0.3172, 0.829, 0.661], ["N", 0.818, 0.3937, 0.7321], ["N", 0.5124, 0.5425, 0.9635], ["Si", 0.77, 0.9922, 0.8329], ["N", 0.9911, 0.9835, 0.963], ["N", 0.9813, 0.8362, 0.8009], ["Si", 0.332, 0.1783, 0.9229], ["N", 0.3337, 0.7756, 0.7971], ["N", 0.1173, 0.9654, 0.7014], ["N", 0.4825, 0.9525, 0.7496], ["N", 0.8289, 0.6529, 0.7548], ["N", 0.6021, 0.7299, 0.76], ["N", 0.3623, 0.4964, 0.9081], ["N", 0.1577, 0.5099, 0.6959], ["N", 0.4795, 0.3416, 0.8091], ["N", 0.9924, 0.0068, 0.6481], ["N", 0.0501, 0.8644, 0.9064], ["N", 0.8703, 0.9854, 0.9088], ["Al", 0.7981, 0.8035, 0.7491], ["Al", 0.4889, 0.0158, 0.8926], ["N", 0.6895, 0.846, 0.9601], ["Si", 0.8214, 0.5599, 0.7248], ["Al", 0.4848, 0.66, 0.6658], ["N", 0.5014, 0.5136, 0.6494], ["N", 0.187, 0.3683, 0.961], ["Al", 0.9907, 0.6578, 0.6645], ["N", 0.4595, 0.6775, 0.7076], ["Si", 0.5211, 0.4931, 0.8985], ["Al", 0.8159, 0.828, 0.6667], ["Si", 0.3459, 0.915, 0.7747], ["N", 0.8317, 0.1531, 0.647], ["N", 0.3497, 0.0273, 0.9148], ["Al", 0.5021, 0.5635, 0.7355], ["Si", 0.0456, 0.015, 0.8932], ["Al", 0.8693, 0.3726, 0.7747], ["Al", 0.1723, 0.6632, 0.9439], ["N", 0.2323, 0.5597, 0.8597], ["Si", 0.987, 0.1674, 0.6617], ["N", 0.3332, 0.8771, 0.865], ["N", 0.6834, 0.34, 0.9599], ["Al", 0.5112, 0.7349, 0.7974], ["Al", 0.9399, 0.1196, 0.7734], ["Si", 0.5738, 0.5032, 0.8289], ["Al", 0.577, 0.306, 0.7254], ["N", 0.8379, 0.6747, 0.9622], ["N", 0.6468, 0.1881, 0.9019], ["Al", 0.8271, 0.1537, 0.7218], ["N", 0.4901, 0.002, 0.6477], ["N", 0.0013, 0.3101, 0.7542], ["Si", 0.3596, 0.2914, 0.7785], ["Al", 0.6439, 0.4895, 0.6661], ["N", 0.2086, 0.3078, 0.8478], ["Al", 0.1598, 0.0022, 0.6623], ["N", 0.3299, 0.1478, 0.6474], ["N", 0.7605, 0.8454, 0.8532], ["N", 0.636, 0.3234, 0.6491], ["N", 0.4827, 0.9715, 0.9628], ["N", 0.1904, 0.894, 0.7564], ["Si", 0.1436, 0.8383, 0.7192], ["Al", 0.5197, 0.8418, 0.9431], ["Si", 0.88, 0.6576, 0.7902], ["N", 0.6535, 0.8312, 0.6493], ["Si", 0.479, 0.0017, 0.7139], ["N", 0.012, 0.4935, 0.9602], ["Si", 0.3419, 0.9901, 0.9508], ["N", 0.5356, 0.8553, 0.9016], ["Al", 0.163, 0.6167, 0.7906], ["N", 0.9313, 0.0975, 0.8137], ["N", 0.9714, 0.1429, 0.6991], ["N", 0.7621, 0.0408, 0.7547], ["N", 0.8825, 0.173, 0.9597], ["N", 0.9691, 0.5564, 0.7945], ["N", 0.1827, 0.1715, 0.9081], ["Si", 0.539, 0.2321, 0.7932], ["Al", 0.0219, 0.473, 0.7245], ["Si", 0.7212, 0.9194, 0.8842], ["N", 0.1908, 0.1437, 0.7931], ["N", 0.802, 0.4804, 0.9106], ["N", 0.3178, 0.6574, 0.6475], ["N", 0.3034, 0.8315, 0.7033], ["N", 0.9232, 0.4122, 0.8588], ["N", 0.9817, 0.9868, 0.7524], ["Al", 0.0161, 0.8432, 0.9459], ["N", 0.197, 0.5904, 0.7484], ["Al", 0.8942, 0.5322, 0.8355], ["N", 0.7437, 0.0689, 0.8638], ["Si", 0.3504, 0.5066, 0.9458], ["Si", 0.1885, 0.427, 0.7639], ["Al", 0.8078, 0.2471, 0.8796], ["Si", 0.4882, 0.167, 0.6616], ["Al", 0.4232, 0.9137, 0.8277], ["N", 0.1799, 0.459, 0.8], ["Si", 0.6456, 0.3226, 0.9209], ["N", 0.1344, 0.3286, 0.6474], ["Al", 0.3489, 0.7196, 0.8824], ["Al", 0.636, 0.0546, 0.7812], ["N", 0.8247, 0.6633, 0.6507], ["N", 0.3363, 0.4102, 0.7547], ["N", 0.6091, 0.9261, 0.8123], ["N", 0.0389, 0.3531, 0.906], ["Al", 0.7876, 0.6088, 0.8861], ["N", 0.174, 0.8267, 0.9618], ["N", 0.9693, 0.7007, 0.8601], ["N", 0.0089, 0.5114, 0.6466], ["N", 0.485, 0.1519, 0.6993], ["Al", 0.6628, 0.0054, 0.6624], ["N", 0.6704, 0.6546, 0.9116]]}, "definitions": "The barrier for holes is the channel's valence edge less the insulator's, and that for electrons is the insulator's conduction edge less the channel's. By our own rule, the glass's valence edge passes over one filled level for every 20 anions, which in oxides usually puts it 0.2 to 0.7 eV under the highest, and with nitrogen can put it further. Its conduction edge passes over up to as many empty levels that are spread over fewer than ten atoms.", "run_times": ["r²SCAN and HSE06 on the channel's crystal (8 atoms): 8 s on 16 vCPUs (Intel Xeon).", "melt, quench and vibrations of the glass with PET-MAD, 6 runs (130 atoms): 1,259 to 3,785 s each on 4 vCPUs (AMD EPYC, Intel Xeon).", "r²SCAN relaxation of the glass in the DFT code, 5 runs (130 atoms): 117 to 394 s each on 16 vCPUs (AMD EPYC, Intel Xeon).", "levels of the glass in the DFT code, once with HSE06 and twice with dielectric-dependent PBE0, 5 runs (130 atoms): 137 to 277 s each on 16 vCPUs (AMD EPYC, Intel Xeon).", "r²SCAN relaxation of the glass in the DFT code, with no result: 255 s on 16 vCPUs (Intel Xeon).", "melt and quench of the insulator on the channel with PET-MAD, 10 runs (306 atoms): 851 to 1,942 s each on 16 vCPUs (AMD EPYC, Intel Xeon).", "r²SCAN relaxation of the stack in the DFT code, 10 runs (402 atoms): 151 to 547 s each on 16 vCPUs (AMD EPYC, Intel Xeon)."]}